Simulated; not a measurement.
{"formula": "BaAg2Bi2", "space_group": "P2_1/m", "property": "relaxed structure and formation energy", "method": {"name": "r²SCAN+rVV10", "program": "our DFT code"}, "notes": ["A learned potential took the relaxation's first steps, and DFT finished it. No distortion of lower symmetry was looked for, except any that an order of spins or orbitals brings, so the crystal may be unstable against one.", "The values with spin–orbit coupling rest on a further run, with no atom moved. All the others leave it out. In our tests on six compounds, our DFT code and VASP differed by 0.01 eV per atom on average in the coupling's effect on the formation energy.", "The hull is built from a list of measured and predicted phases of these elements, in the same method. Most of those were relaxed by a learned potential and then loosely by DFT, which in a few left the potential's cell as it was.", "In our tests the cohesive energies of 22 transition metals missed by 0.4 eV per atom on average, and a compound carries its elements' errors in proportion.", "Without spin–orbit coupling, which lowers free atoms of Tl, Pb, Bi and Po, the cohesive energy is too high.", "The states at the Fermi level are averaged over about 0.1 eV.", "A label such as Ag1 counts that element's sites, in the structure's order.", "The formation energy is relative to bcc Ba, fcc Ag and rhombohedral Bi."], "values": {"formation_energy_eV_per_atom": -0.473, "energy_above_hull_meV_per_atom": 17, "cohesive_energy_eV_per_atom": 3.2, "band_gap_eV": 0.0, "states_at_fermi_level_per_eV_per_atom": 0.38, "unenhanced_sommerfeld_coefficient_mJ_per_K2_per_mol_of_atoms": 0.89, "density_g_per_cm3": 8.91, "volume_Å3_per_atom": 28.74, "magnetic_order": "none", "formation_energy_with_spin_orbit_eV_per_atom": -0.463, "band_gap_with_spin_orbit_eV": 0.0, "states_at_fermi_level_with_spin_orbit_per_eV_per_atom": 0.34, "dimensions_of_bonding": 3, "is_polar": false, "nearest_neighbours_Å": {"Ag–Bi": 2.79, "Ba–Ag": 3.54}, "neighbours": {"Ba": "8 Ag at 3.54 to 4.04 Å and 8 Bi at 3.61 to 4.00 Å [1 more Bi at 4.44 Å]", "Ag1": "5 Bi at 2.79 to 2.98 Å and 4 Ba (2 at 3.73 and 2 at 3.79 Å)", "Ag2": "4 Bi (1 at 2.89, 2 at 2.92 and 1 at 2.95 Å), 2 Ag at 3.09 Å and 4 Ba (1 at 3.54, 2 at 3.77 and 1 at 4.04 Å) [2 more Ag at 3.87 Å]", "Bi1": "5 Ag at 2.79 to 2.95 Å and 4 Ba (2 at 3.61 and 2 at 3.79 Å) [1 more Ba at 4.44 Å]", "Bi2": "4 Ag (2 at 2.95, 1 at 2.96 and 1 at 2.98 Å), 4 Bi (2 at 3.44 and 2 at 3.48 Å) and 4 Ba (2 at 3.96, 1 at 3.99 and 1 at 4.00 Å) [distorted cuboctahedron]"}, "lowest_mixture_of_other_formulas": [{"formula": "BaBi2", "space_group": "P2_1/m", "share_of_atoms": 0.6, "formation_energy_eV_per_atom": -0.817, "structure_is_by_analogy": true}, {"formula": "Ag", "share_of_atoms": 0.4}], "energy_above_that_mixture_meV_per_atom": 17}, "structure": {"cell": {"a": 4.934, "b": 4.851, "c": 12.009, "beta": 90.77}, "sites": [["Ba", "2e", 0.2362, 0.25, 0.239], ["Ag", "2e", 0.2496, 0.25, 0.6387], ["Ag", "2e", 0.8059, 0.25, 1.0005], ["Bi", "2e", 0.2943, 0.25, 0.8705], ["Bi", "2e", 0.7476, 0.25, 0.5008]], "relaxed_in": "r²SCAN+rVV10", "before_relaxation": {"source": "a calculated one from the Open Quantum Materials Database", "space_group": "P2_1/m", "cell": {"a": 5.086, "b": 4.929, "c": 11.815, "beta": 91.19}, "sites": [["Ba", "2e", 0.2347, 0.25, 0.2417], ["Ag", "2e", 0.2502, 0.25, 0.637], ["Ag", "2e", 0.8191, 0.25, 0.9997], ["Bi", "2e", 0.3078, 0.25, 0.8751], ["Bi", "2e", 0.7471, 0.25, 0.5016]]}}, "notes_on_the_results": {"notes": ["Another structure of this formula, one from OQMD in space group P4/nmm, lies 2 meV per atom above the crystal, which counts as a tie, and has nearly the same volume.", "No lower state came from starting with parallel spins."], "on_the_method": {"known_error": "On compounds with a large volume per atom in our tests, it missed measured formation enthalpies by 0.06 eV per atom and volumes by 1.7% on average. Its competing phases and elements may have used any of our builds. Put on one zero, their energies agreed within 0.13 meV per atom in nine of ten, but about one magnetic run in fifty ended in another state."}}, "run_times": {"relaxation_and_ground_state": ["The learned potential PET-MAD, first guess at the structure, which DFT may not use (10 atoms): 17 s on 4 vCPUs (AMD EPYC).", "Our DFT code, r²SCAN+rVV10 single point, 2 runs (10 atoms): 14 s (32 k-points, spin-polarised) and 15 s (100 k-points, light settings) on 4 vCPUs (AMD EPYC).", "Our DFT code, r²SCAN+rVV10 single point, 3 runs (10 atoms): from 9 s (100 k-points, spin-polarised, light settings) to 14 s (294 k-points) on 16 vCPUs (AMD EPYC), summing to 33 s.", "Our DFT code, r²SCAN+rVV10 relaxation, 2 runs (10 atoms): 25 s (128 k-points, 9 steps) and 27 s (294 k-points, 5 steps) on 16 vCPUs (AMD EPYC).", "Our DFT code, r²SCAN+rVV10 single point with band energies (10 atoms, 168 k-points, bands at 226 k-points): 17 s on 16 vCPUs (AMD EPYC).", "Our DFT code, r²SCAN+rVV10 single point with density of states (10 atoms, 72 k-points, 576-point k-mesh for the density of states): 17 s on 16 vCPUs (AMD EPYC).", "Our DFT code, r²SCAN+rVV10+SOC single point with density of states (10 atoms, 72 k-points, 576-point k-mesh for the density of states): 52 s on 16 vCPUs (AMD EPYC).", "Together these used 49 vCPU-minutes."]}}